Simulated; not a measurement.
{"formula": "RaCe2CoS5", "space_group": "I4/mcm", "property": "effective masses", "method": {"name": "r²SCAN without spin–orbit coupling or phonons, as the bare bands' conductivity masses, averaged over each edge's carriers at 300 K", "program": "The DFT code and BoltzTraP2 26.3.1"}, "notes": ["A carrier's mass is the harmonic mean over directions.", "The distance to the next band is the least at one k-point, among the states within 0.1 eV of the edge.", "The masses are averaged over magnetic domains.", "Spin–orbit coupling on its heavy atoms can change the masses markedly.", "The moments are held in their order, which a real crystal may have lost at 300 K. Another order, even of nearly the same energy, can halve or double a heavy mass.", "Values are capped at 50 mₑ. A heavier mass is only rough, and the interpolation's noise can make it far too light.", "The remaining notes are on the crystal's structure and ground state.", "Nearly all the compounds of Ra from which the hull is built are copies of like elements' compounds, so a missing competing phase is likelier than usual.", "r²SCAN leaves the 4f electron of trivalent Ce at the Fermi level, which can make an insulator a metal. A partly filled 4f shell has several states in r²SCAN, and a calculation can end in one that is up to 0.1 eV per atom above the lowest.", "Beside the open 4f shell of trivalent Ce, Eu or Yb, the gap in r²SCAN usually opens at the 4f levels, and was 4 to 8 times too narrow in our tests on five oxides.", "r²SCAN can choose the wrong magnetic order, or give one to a crystal that really has none."], "caution": "Some of these results are doubtful; see the notes after them.", "structure": {"cell": {"a": 7.945, "c": 13.654}, "sites": [["Ra", "4a", 0, 0, 0.25], ["Ce", "8h", 0.164, 0.664, 0], ["Co", "4b", 0, 0.5, 0.25], ["S", "4c", 0, 0, 0], ["S", "16l", 0.1449, 0.6449, 0.3654]], "relaxed_in": "r²SCAN", "starting_structure": "a guess, made by putting other elements into another crystal's structure, with its cell estimated from like compounds, by learned potentials and a fit to DFT's volumes"}, "values": {"electron_mass_mₑ": 3.3, "electron_masses_by_direction_mₑ": {"in the ab plane": 4.2, "along c": 2.4}, "electron_density_of_states_mass_mₑ": 2.9, "effective_density_of_conduction_states_at_300_K_per_cm3": 1.2e+20, "distance_to_the_next_conduction_band_of_its_spin_eV": 0.08, "hole_mass_mₑ": "over 50", "hole_masses_by_direction_mₑ": {"in the ab plane": "over 50", "along c": "over 50"}, "hole_density_of_states_mass_mₑ": 29, "effective_density_of_valence_states_at_300_K_per_cm3": 3.8e+21, "distance_to_the_next_valence_band_of_its_spin_eV": 0.0}, "ground_state": {"method": "r²SCAN", "program": "dft", "energy_above_hull_meV_per_atom": 0, "magnetic_order": "antiferromagnetic"}, "notes_on_the_results": {"notes": ["Holes: 310 mₑ in the ab plane and 270 along c, with a harmonic mean of 300. Their density-of-states mass, with all bands and valleys, is 28.6 mₑ. At the edge's own wavevector, the next band of its spin lies 0.02 eV lower. Among the states within 0.1 eV of the edge, that vertical distance falls to zero.", "The gap of these bands, 0.30 eV, is well under HSE06's, 2.39, but HSE06 can overstate the gaps of such compounds, so either may be the nearer.", "The real crystal may be a metal, without these band edges.", "The conduction band may be cerium's 4f, which r²SCAN misplaces.", "The magnetic cell is twice as large as the crystal's primitive cell. That folds the bands, so the next band can be the same one, brought from another wavevector.", "The remaining notes are on the crystal's structure and ground state.", "In its magnetic order, a distortion shifts atoms by up to 0.03 Å, which is averaged out in the structure that is given.", "The ground state's band edges weren't searched for again with spin–orbit coupling, so its gap with that may be too wide."], "on_the_method": {"known_error": "We have no test on magnets or on bands as narrow as its electrons' and holes', whose masses depend strongly on the functional, and whose real carriers often hop as small polarons."}}, "run_times": {"this_property": ["r²SCAN single point with band energies, with its SCF unconverged, 12 runs (36 atoms, 100 k-points, spin-polarised): from 8.9 min (bands at 320 k-points) to 32 min (bands at 26 k-points) on 16 vCPUs (Intel Xeon), summing to 3.2 h.", "r²SCAN single point with band energies, 6 runs (36 atoms, 100 k-points, spin-polarised): from 34 min (bands at 320 k-points) to 55 min (bands at 237 k-points) on 32 vCPUs (Intel Xeon), summing to 3.9 h.", "BoltzTraP2, band interpolation and Boltzmann transport (36 atoms, 16 bands, 398 irreducible k-points): 9 s on 4 vCPUs (Intel Xeon).", "Together these used 178 vCPU-hours."]}}